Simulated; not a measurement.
{"formula": "AcIrF7", "space_group": "P2_1", "property": "relaxed structure and formation energy", "method": {"name": "r²SCAN", "program": "Our DFT code, and our DFT code for spin–orbit coupling, in r²SCAN's locally collinear form", "known_error": "On oxides and halides in our tests, it missed measured formation enthalpies by 0.07 eV per atom and volumes by 1% on average."}, "notes": ["A learned potential took the relaxation's first steps, and DFT finished it. No distortion of lower symmetry was looked for, except any that an order of spins or orbitals brings, so the crystal may be unstable against one.", "The values with spin–orbit coupling rest on a further run, with no atom moved and the spins started along c. All the others leave it out. In our tests on six compounds, our DFT code and VASP differed by 0.01 eV per atom on average in the coupling's effect on the formation energy.", "The hull is built from a list of measured and predicted phases of these elements, in the same method. Most of those were relaxed by a learned potential and then loosely by DFT, which in a few left the potential's cell as it was.", "In our tests the cohesive energies of 22 transition metals missed by 0.4 eV per atom on average, and a compound carries its elements' errors in proportion.", "A label such as F1 counts that element's sites, in the structure's order.", "The formation energy is relative to fcc Ac, fcc Ir and F₂ molecules.", "Our list of phases has no other structure of this formula, so none was compared.", "Actinium has no stable isotope, so this crystal is radioactive.", "The magnetic orders were compared without spin–orbit coupling, which is strong on Ir, and can change which is lowest.", "r²SCAN can choose the wrong magnetic order, or give one to a crystal that really has none."], "caution": "Some of these results are doubtful; see the notes after them.", "values": {"formation_energy_eV_per_atom": -2.937, "energy_above_hull_meV_per_atom": 0, "cohesive_energy_eV_per_atom": 4.8, "band_gap_eV": 0.6, "gap_is_direct": false, "least_direct_gap_eV": 0.62, "density_g_per_cm3": 6.05, "volume_Å3_per_atom": 16.85, "magnetic_order": "ferromagnetic", "kind_of_order_is_decided_in_this_method": false, "net_moment_μB_per_formula_unit": 1.0, "formation_energy_with_spin_orbit_eV_per_atom": -2.968, "band_gap_with_spin_orbit_eV": 0.68, "dimensions_of_bonding": 3, "is_polar": true, "nearest_neighbours_Å": {"Ir–F": 1.91, "Ac–F": 2.41}, "neighbours": {"Ac": "8 F at 2.41 to 2.60 Å", "Ir": "6 F at 1.91 to 1.98 Å [IrF₆ octahedron, angles 87 to 94°]", "F1, F3, F4, F5, F6 and F7": "1 Ir at 1.91 to 1.98 Å and 1 Ac at 2.46 to 2.60 Å", "F2": "2 Ac at 2.41 and 2.42 Å (137° apart)"}, "lowest_mixture_of_other_formulas": [{"formula": "AcF3", "space_group": "P6_3cm", "share_of_atoms": 0.444, "formation_energy_eV_per_atom": -4.577, "structure_is_by_analogy": true}, {"formula": "IrF3", "space_group": "R-3c", "share_of_atoms": 0.296, "formation_energy_eV_per_atom": -1.534, "structure_is_from": "the Materials Project"}, {"formula": "IrF6", "space_group": "Pnma", "share_of_atoms": 0.259, "formation_energy_eV_per_atom": -1.634, "structure_is_from": "the Materials Project"}], "energy_above_that_mixture_meV_per_atom": -24}, "structure": {"cell": {"a": 6.526, "b": 5.502, "c": 8.596, "beta": 100.7}, "sites": [["Ac", "2a", 0.1704, 0, 0.1872], ["Ir", "2a", 0.3009, 0.0092, 0.7188], ["F", "2a", 0.0428, 0.8188, 0.715], ["F", "2a", 0.0809, 0.6266, 0.0405], ["F", "2a", 0.1319, 0.2972, 0.7082], ["F", "2a", 0.2515, 0.9917, 0.4925], ["F", "2a", 0.3546, 0.0338, 0.9469], ["F", "2a", 0.4444, 0.6992, 0.2841], ["F", "2a", 0.5242, 0.225, 0.2649]], "relaxed_in": "r²SCAN", "before_relaxation": {"source": "a guess, made by putting other elements into another crystal's structure, and relaxing or resizing it with learned potentials", "space_group": "P2_1", "cell": {"a": 6.491, "b": 5.592, "c": 8.477, "beta": 101.96}, "sites": [["Ac", "2a", 0.1649, 0, 0.1847], ["Ir", "2a", 0.3045, 0.015, 0.7198], ["F", "2a", 0.07, 0.7947, 0.7202], ["F", "2a", 0.0914, 0.619, 0.0459], ["F", "2a", 0.1018, 0.276, 0.7016], ["F", "2a", 0.2592, 0.9995, 0.4859], ["F", "2a", 0.3494, 0.0373, 0.9549], ["F", "2a", 0.4668, 0.7394, 0.2795], ["F", "2a", 0.4819, 0.2632, 0.259]]}}, "notes_on_the_results": {"notes": ["The lowest orders that were compared lie within 1 meV per magnetic atom of each other, so in this method the crystal would order only below about 10 K, if at all, unless other pairs of spins couple more strongly.", "Through its 8 F, Ac shares corners with 2 Ac and 6 Ir. Through its 6 F, Ir shares corners with 6 Ac.", "The magnetic order is undecided, since the lowest states are too close to rank with confidence.", "The band gap is indirect, from the zone-boundary point k = (0, 0.5, 0.5) to the zone-boundary point k = (0.5, 0, 0). Both edges of the gap belong to the minority spin. The least direct gap within one spin lies at a point near k = (0, 0.46, 0.5). Here k is in the reciprocal axes of the conventional cell.", "Without a U, the gap in r²SCAN of a compound with moments on an open d shell can be several times too narrow.", "Spin–orbit coupling takes its largest spin moment from 0.51 to 0.23 μB.", "The two runs' gaps are 0.71 eV with the coupling and 0.63 eV without it, and the gap that is given adds that change to the ground state's own. The spins' common axis was held where it started, and another may be lower in energy. Our DFT code warned that the run with the coupling may be on a saddle point, so there may be a lower state.", "With spin–orbit coupling, Ir's spin density can point many ways within each atom, and r²SCAN has no unique form for that. The run with it takes the locally collinear form, which follows the spin's direction at each point. The gap and Ir's spin can depend strongly on that choice, and on the code. The projected form, which is our DFT code's default and takes only the spin along one axis, tends to give narrower gaps, and the multicollinear form wider ones. None is known to be the most accurate. We haven't tested this form's energies or densities of states against another code."]}, "run_times": {"relaxation_and_ground_state": ["The learned potential PET-MAD, first guess at the structure, which DFT may not use (18 atoms): 12 s on 4 vCPUs (AMD EPYC).", "Our DFT code, r²SCAN single point, 2 runs (18 atoms): 42 s (60 k-points, light settings) and 3.7 min (36 k-points, spin-polarised) on 4 vCPUs (Intel Xeon).", "Our DFT code, r²SCAN single point, 17 runs (spin-polarised): from 21 s (18 atoms, 72 k-points, light settings) to 88 s (36 atoms, 70 k-points) on 16 vCPUs, summing to 15 min.", "Our DFT code, r²SCAN relaxation (18 atoms, 60 k-points, spin-polarised, 20 steps): 11 min on 16 vCPUs (Intel Xeon).", "Our DFT code, r²SCAN single point with band energies, 3 runs (18 atoms, 140 k-points, spin-polarised): from 52 s (bands at 58 k-points) to 2.6 min (bands at 10 k-points) on 16 vCPUs, summing to 5.9 min.", "Our DFT code, r²SCAN single point with band energies (18 atoms, 48 k-points, bands at 18 k-points, spin-polarised): 89 s on 16 vCPUs (Intel Xeon).", "Our DFT code, r²SCAN+SOC single point with band energies (18 atoms, 48 k-points, bands at 18 k-points, with a search for the band edges over many further k-points): 2.1 min on 16 vCPUs (Intel Xeon).", "Together these used 9.8 vCPU-hours."]}}